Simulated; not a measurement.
{"formula": "Sr4Ag9In13", "space_group": "P-6m2", "property": "electric field gradients and quadrupole couplings", "method": {"name": "r²SCAN", "program": "dft", "known_error": "In our tests on 74 crystals, 83 quadrupole couplings of various elements lay typically 10% from the measured ones, and within 25% four times in five, though small ones can be far off."}, "notes": ["The gradients are for atoms at rest. Vzz is the tensor's principal value of largest size. A coupling is the size of eQVzz/h, for the isotope's tabulated quadrupole moment Q (Stone, IAEA, INDC(NDS)-0833, 2021). A site's number counts its element's sites in the structure's order.", "Spin–orbit coupling is left out, which can move the gradients at and beside In. In our tests it moved some heavy elements' by next to nothing, and Bi's in Bi₂Se₃ by over half."], "caution": "Some of these results are doubtful; see the notes after them.", "values": {"sites": {"Sr1": {"Vzz_1e21_V_per_m2": -3.64, "asymmetry": 0.0, "isotope": "87Sr", "quadrupole_coupling_size_MHz": 26.9, "highest_NQR_line_MHz": 4.48}, "Sr2": {"Vzz_1e21_V_per_m2": -1.63, "asymmetry": 0.31, "isotope": "87Sr", "quadrupole_coupling_size_MHz": 12.0, "highest_NQR_line_MHz": 1.99}, "Ag1": {"Vzz_1e21_V_per_m2": -3.73, "asymmetry": 0.21}, "Ag2": {"Vzz_1e21_V_per_m2": -1.54, "asymmetry": 0.3}, "Ag3": {"Vzz_1e21_V_per_m2": 2.04, "asymmetry": 0.62}, "In1": {"Vzz_1e21_V_per_m2": 23.3, "asymmetry": 0.0, "Vzz_axis": "along c", "isotope": "115In", "quadrupole_coupling_size_MHz": 434, "highest_NQR_line_MHz": 72.4}, "In2": {"Vzz_1e21_V_per_m2": -5.39, "asymmetry": 0.31, "Vzz_axis": "at right angles to c", "isotope": "115In", "quadrupole_coupling_size_MHz": 101, "highest_NQR_line_MHz": 16.6}, "In3": {"Vzz_1e21_V_per_m2": -2.54, "asymmetry": 0.64, "Vzz_axis": "along c", "isotope": "115In", "quadrupole_coupling_size_MHz": 47.4, "highest_NQR_line_MHz": 7.64}, "In4": {"Vzz_1e21_V_per_m2": -6.61, "asymmetry": 0.34, "Vzz_axis": "at right angles to c", "isotope": "115In", "quadrupole_coupling_size_MHz": 123, "highest_NQR_line_MHz": 20.4}}}, "structure": {"cell": {"a": 12.782, "c": 4.525}, "sites": [["Sr", "1a", 0, 0, 0], ["Sr", "3k", 0.4621, 0.5379, 0.5], ["Ag", "3j", 0.2119, 0.7881, 0], ["Ag", "3j", 0.5851, 0.4149, 0], ["Ag", "3k", 0.8818, 0.1182, 0.5], ["In", "1c", "1/3", "2/3", 0], ["In", "3k", 0.1345, 0.8655, 0.5], ["In", "3k", 0.7511, 0.2489, 0.5], ["In", "6l", 0.3254, 0.0419, 0]], "relaxed_in": "r²SCAN", "starting_structure": "a guess, made by putting other elements into another crystal's structure, and relaxing or resizing it with learned potentials"}, "ground_state": {"method": "r²SCAN", "program": "dft", "energy_above_hull_meV_per_atom": 21, "magnetic_order": "none"}, "notes_on_the_results": {"notes": ["At In2, a coarser mesh of k-points changes the gradient by 7%.", "At In3, a coarser mesh of k-points changes the gradient by 5%.", "By Löwdin's projections, In1's p orbital along the axis of Vzz holds 0.63 electrons, and the two across it 0.91 each on average; In2's p orbital along the axis of Vzz holds 0.89 electrons, and the two across it 0.71 each on average; In4's p orbital along the axis of Vzz holds 0.83 electrons, and the two across it 0.70 each on average. These counts move charge from anions to cations, so they compare only between sites with like neighbours, and to about 0.03 electron. In our tests such counts followed large changes of a gradient, but not always those of about 10%.", "At Sr1, Sr2, Ag1, Ag2 and Ag3, a coarser mesh of k-points may change the gradient by up to a quarter, or by 0.04 × 10²¹ V/m² where it is small."]}, "run_times": {"this_property": ["r²SCAN single point with electric field gradients, 2 runs (26 atoms): 60 s (192 k-points) and 64 s (144 k-points) on 16 vCPUs (Intel Xeon).", "r²SCAN single point (26 atoms, 176 k-points): 1.8 min on 16 vCPUs (Intel Xeon).", "Together these used 61 vCPU-minutes."]}}